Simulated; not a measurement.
{"formula": "RbInP2S7", "space_group": "C2", "property": "refractive index and optical absorption", "method": {"name": "r²SCAN+rVV10 by independent particles, moved to HSE06's gap, without excitons, local fields, phonons or spin–orbit coupling", "program": "dft", "known_error": "In our tests on 54 crystals with direct gaps over 1.2 eV, it missed the refractive index measured below the gap by 3% on average, while Abbe numbers were about a quarter too high, and absorption near the edge was often only half the measured."}, "notes": ["Local fields, which are strong in a molecule or a molecular ion, would lower the index most along its bonds, and can halve the birefringence.", "The onsets share the error of HSE06's gap. In our tests on 150 semiconductors to which it gave 1 to 4 eV, HSE06 missed the measured gap by 0.3 eV on average, and was up to about 1 eV too narrow in ionic ones.", "The remaining notes are on the crystal's structure and ground state.", "The gap in r²SCAN+rVV10 is typically 20 to 30% too narrow, by our tests."], "values": {"refractive_index_at_long_wavelengths": 2.23, "electronic_permittivity": 4.96, "refractive_index_at_589_nm": 2.33, "refractive_index_at_589_nm_by_polarisation": {"perpendicular to the ab plane": 2.27, "along b": 2.34, "along a": 2.38}, "birefringence_at_long_wavelengths": 0.075, "birefringence_at_589_nm": 0.101, "abbe_number": 15, "onset_of_direct_absorption_at_1_per_μm_eV": 3.34, "onset_above_band_gap_eV": 0.16, "onset_of_direct_absorption_at_10_per_μm_eV": 3.64, "direct_absorption_at_589_nm_per_μm": 0, "efficiency_of_an_ideal_solar_cell_0.5_μm_thick_by_direct_absorption_percent": 2.1}, "structure": {"cell": {"a": 8.785, "b": 9.953, "c": 6.374, "beta": 97.76}, "sites": [["Rb", "2a", 0, 0, 0], ["In", "2b", 0, 0.6007, 0.5], ["P", "4c", 0.197, 0.2599, 0.5889], ["S", "2b", 0, 0.1336, 0.5], ["S", "4c", 0.1394, 0.4218, 0.753], ["S", "4c", 0.1717, 0.6395, 0.2026], ["S", "4c", 0.1994, 0.7884, 0.6704]], "relaxed_in": "r²SCAN+rVV10", "starting_structure": "a guess, made by putting other elements into another crystal's structure, and relaxing or resizing it with learned potentials"}, "ground_state": {"method": "r²SCAN+rVV10", "program": "dft", "energy_above_hull_meV_per_atom": 0, "magnetic_order": "none"}, "notes_on_the_results": {"notes": ["Every transition is moved up by 0.70 eV, which makes the least direct gap 3.20 eV, as in HSE06. The band gap in HSE06 is 3.18 eV, and without phonons nothing is absorbed between the two.", "The transition across r²SCAN+rVV10's least direct gap, at Γ, is weak: its Kane energy 2|p|²/m is 0.18 eV, as a mean over polarisations. The first transition at that point whose mean Kane energy is 1 eV or more lies 0.84 eV higher.", "Some polarisation reaches 1 per μm at 3.22 eV, and at 3.42 eV all of them do, a spread of 0.21 eV. The first polarisation lies at 33° from c and the last at 24° from c, 9° apart. In between, the strongest absorption falls back to 1.1 per μm, at 3.31 eV.", "Up to 10 eV, the mean ε₂, smoothed by 0.1 eV, has peaks of 6.6 at 6.0 eV and 8.0 at 8.0 eV.", "Sunlight (AM1.5G) offers 1.1 mA/cm² above the band gap of 3.18 eV, of which a film 500 nm thick on a mirror, with no reflection at its front, absorbs 0.8. With only the radiative loss of a perfect absorber with that gap, a film's efficiency would be 2.1%."]}, "run_times": {"this_property": ["HSE06 single point with band energies (11 atoms, 36 k-points, bands at 7 k-points): 22 s on 16 vCPUs (Intel Xeon).", "r²SCAN+rVV10 single point with independent-particle optics (11 atoms, 75 k-points, 88 bands, k·p interpolation between the k-points): 54 s on 4 vCPUs (Intel Xeon).", "r²SCAN+rVV10 single point with independent-particle optics (11 atoms, 75 k-points, 1 k-point for the optics, 23 empty bands): 39 s on 4 vCPUs (Intel Xeon).", "Together these used 12 vCPU-minutes."]}}